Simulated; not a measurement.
{"series": "Guests making the same hops into vacancies of amorphous Pd₈₀Si₂₀, in which only the guest changes", "guest": "Zn", "host": "amorphous Pd₈₀Si₂₀", "what": "One Zn atom on a site of Pd, hopping into a vacancy of that site's element beside it. A real glass needn't diffuse by vacancies, which can close up, above all when it's warm.", "method": "Plane-wave PAW DFT in our DFT code, in neutral cells at the host's own lattice, with a Gaussian smearing of 0.1 eV and no vibrational terms. r²SCAN relaxed the atoms to about 0.025 eV/Å, and ran climbing-image elastic bands to 0.06, at the one k-point (¼, ¼, ¼) and without the program's default test that a top has only one unstable direction. Its energies are single points with a search for lower electronic states, on a shifted 2×2×2 mesh, with a smooth cutoff centred on 510 eV, and are extrapolated to no smearing. PBEsol and RPBE have the same structures, scaled to the host's volume in that functional, with no relaxation or search of their own, so a very low barrier can come out negative. They start from r²SCAN's state, or for a foreign guest from V to Ni afresh, with a moment on it.", "search": "The learned potential PET-MAD-S 1.6 tried 24 random vacancies, each with up to three of its nearest like atoms. 17 stayed open at both ends of a hop with a barrier, and each took its easiest such hop. r²SCAN ran 12 of them for the host's own atom, and these are among those that it confirmed. So they aren't a fair sample of all its sites, and probably favour that atom over a guest. A guest starts from that atom's band. The potential also relaxed three bowed paths for it, and r²SCAN ran the lowest that went another way, if that was about as low. Other neighbours' hops, and the vacancy's way back round the guest, weren't tried.", "definitions": "The substitution energy is that of exchanging a host atom for the guest, with both elements as reservoirs. It and the binding count from any lower state to which the host relaxed once its atom was put back (host_settled_by_eV). A vacancy's formation energy is against its own element too. The binding is positive where the guest makes the vacancy cheaper to form. The barrier is the path's top over its start. The activation over the host's own atom is the guest's barrier, less that atom's on the same hop and less the binding. An element's reference is its crystal, relaxed in each functional: hexagonal close-packed Zn; face-centred cubic Pd (μB an atom: 0.4 in r²SCAN, 0.2 in PBEsol, 0.4 in RPBE, though the real metal is no magnet). A rate is (kT/h) exp(−barrier/kT), with that prefactor assumed, for a guest that is already at the start. It ignores the hop back, and so is no rate of diffusion. Neighbours lie within 0.45 Å of the sum of the two covalent radii. Charges and volumes are Bader's, and are null where the program warned of unstable basins at or beside the guest, and for Be, whose charges proved erratic. Moments are Hirshfeld's, and in a host that is otherwise no magnet a small one on the cell alone may be an artefact. atoms_near lists those within 3.6 Å of the guest, by their x, y and z from it in Å. band is at the one k-point, and gives each image's distance of the guest from its start in Å, and its energy in eV. Of the other bands, an unfinished one was usually stopped as too high, so its top is no saddle, and one to no well ends under 0.05 eV below its top. band's_warnings are the program's own codes. estimated_change_at_a_relaxed_volume_eV comes from the pressures and the bulk modulus, and isn't included in any value.", "lab_check": "This missed its check. In 16 cases in Pd–Cu–Si and Fe–Ni–B glasses, changes between guests in the main method's mean activation over the host's own atom were set against those in measured activation energies of diffusion (as tabulated by Faupel et al., Rev. Mod. Phys., 2003). They were off by a mean of 0.92 eV, or 105% of their measured size, and 20 of the 45 over 0.3 eV had the right sign. No barrier, binding, substitution energy or vacancy's energy was checked by itself.", "known_errors": "Sites differ, and one guest's barriers in one host scatter by a median 60% of their mean. A missed path leaves a barrier too high. Twice as many bowed paths from another seed moved 48 barriers by a mean of 0.000 eV (0.0% of their mean size). Going from the one k-point to the mesh moved 1309 barriers of voids and vacancies by a mean of 0.05 eV (5% of their mean size), and a 3×3×3 mesh then moved 16 voids' barriers by a mean of 0.02 eV (1% of their mean size). VASP's r²SCAN, on the same structures, differed from 23 barriers by a mean of 0.005 eV (0.5% of their mean size). The test of a top's order left 13 voids' barriers unchanged, 12 of them in metallic glasses. Three more, in trial cells of nitrides, gave no comparison, as the repeat found a lower start. No larger cell was tried.", "the_host": {"cells": "3 periodic cells with no surface, chosen from four or five for a low energy and no strong Bragg peak, though so small a cell can be partly ordered or demixed. Learned potentials quenched them from the melt (NEP89, under 1 GPa, at about 2 and 8 K/ps). The learned PET-MAD-S 1.6 annealed each briefly and kept whichever of 490 or more local disturbances, swaps of unlike atoms among them, lowered it, and r²SCAN relaxed it to about zero stress. Such a glass can still settle further, and a deposited film can be more porous, less pure or crystalline.", "atoms_in_a_cell": {"Pd": 80, "Si": 20}, "in_r²SCAN_without_spin": {"density_g_cm3": 10.2, "one_cell's_rough_bulk_modulus_GPa": 170, "states_at_the_Fermi_level_per_eV_and_atom": 0.42, "mean_Bader_charges_e": {"Pd": -0.27, "Si": 1.08}}}, "over_the_hops": {"on_Pd_sites": {"substitution_energy_eV": {"count": 4, "mean": {"r²SCAN": -0.15, "PBEsol": -0.14, "RPBE": -0.14}, "r²SCAN's_range": [-0.45, 0.37], "r²SCAN's_standard_error": 0.18, "methods'_agreement_beyond_0.05_eV": {"on_each_member's_sign": {"agree": 4, "disagree": 0}, "on_each_pair's_order": {"agree": 6, "disagree": 0}}}, "binding_to_the_vacancy_eV": {"count": 2, "mean": {"r²SCAN": -0.01, "PBEsol": -0.02, "RPBE": 0.0}, "r²SCAN's_range": [-0.04, 0.02], "r²SCAN's_standard_error": 0.03, "methods'_agreement_beyond_0.05_eV": {"on_each_member's_sign": {"agree": 0, "disagree": 0, "too_close_to_tell": 2}, "on_each_pair's_order": {"agree": 0, "disagree": 0, "too_close_to_tell": 1}}}, "barrier_eV": {"count": 2, "mean": {"r²SCAN": 0.16, "PBEsol": 0.19, "RPBE": 0.13}, "r²SCAN's_range": [0.09, 0.23], "r²SCAN's_standard_error": 0.07, "methods'_agreement_beyond_0.05_eV": {"on_each_member's_sign": {"agree": 2, "disagree": 0}, "on_each_pair's_order": {"agree": 1, "disagree": 0}}}, "activation_over_the_host's_own_atom_eV": {"count": 2, "mean": {"r²SCAN": -0.16, "PBEsol": -0.03, "RPBE": -0.18}, "r²SCAN's_range": [-0.26, -0.05], "r²SCAN's_standard_error": 0.1, "methods'_agreement_beyond_0.05_eV": {"on_each_member's_sign": {"agree": 1, "disagree": 1}, "on_each_pair's_order": {"agree": 1, "disagree": 0}}}}}, "hops": [{"hop": 1, "cell": 1, "between_sites_of": "Pd", "no_barrier": "The guest hardly rests at its start, as its path rises by under 0.05 eV, on the band or in the single points.", "no_binding": "The guest's places with and without the vacancy are 1.1 Å apart, so the difference between two sites might count as binding.", "substitution_energy_eV": {"r²SCAN": -0.36, "PBEsol": -0.35, "RPBE": -0.35}, "barrier_of_the_host's_own_atom_eV": {"r²SCAN": 0.18, "PBEsol": 0.19, "RPBE": 0.17}, "vacancy's_formation_energy_with_no_guest_eV": {"PBEsol": 1.27, "RPBE": 0.98}, "in_r²SCAN": {"with_no_vacancy": {"distance_from_the_site_Å": 0.4, "neighbours": {"Pd": {"count": 9, "shortest_Å": 2.57, "mean_Å": 2.73}, "Si": {"count": 1, "shortest_Å": 2.53, "mean_Å": 2.53}}, "charge_e": 0.53, "volume_Å³": 11.5, "moment_μB": 0.0}, "at_the_start": {"neighbours": {"Pd": {"count": 7, "shortest_Å": 2.5, "mean_Å": 2.66}}, "charge_e": 0.55, "volume_Å³": 13.3, "moment_μB": 0.0, "atoms_near": "Pd -0.79 2.24 0.78; Pd 0.05 -2.44 -0.73; Pd 1.36 -1.52 1.58; Pd -0.09 -0.35 -2.66; Pd 0.91 2.04 -1.55; Pd -0.21 0.39 2.76; Pd -1.47 -1.86 1.49; Si -1.47 2.19 -1.53; Si 3.09 -0.55 0.07; Pd 2.76 0.17 -2.11; Si -2.41 -2.57 -0.58"}}}, {"hop": 2, "cell": 1, "between_sites_of": "Pd", "doubts": ["Some of these results are doubtful; see the notes after them."], "barrier_eV": {"r²SCAN": 0.23, "PBEsol": 0.23, "RPBE": 0.19}, "end_over_start_eV": {"r²SCAN": 0.23, "PBEsol": 0.23, "RPBE": 0.19}, "substitution_energy_eV": {"r²SCAN": -0.45, "PBEsol": -0.44, "RPBE": -0.44}, "binding_to_the_vacancy_eV": {"r²SCAN": -0.04, "PBEsol": -0.06, "RPBE": -0.03}, "activation_over_the_host's_own_atom_eV": {"r²SCAN": -0.05, "PBEsol": 0.18, "RPBE": -0.1}, "barrier_of_the_host's_own_atom_eV": {"r²SCAN": 0.32, "PBEsol": 0.11, "RPBE": 0.32}, "vacancy's_formation_energy_with_no_guest_eV": {"r²SCAN": 1.43, "PBEsol": 1.51, "RPBE": 1.29}, "log10_of_the_hop's_rate_per_s": {"100 °C": {"r²SCAN": 9.8, "PBEsol": 9.8, "RPBE": 10.3, "spread": 0.5}, "400 °C": {"r²SCAN": 11.4, "PBEsol": 11.5, "RPBE": 11.7, "spread": 0.3}}, "in_r²SCAN": {"with_no_vacancy": {"distance_from_the_site_Å": 0.3, "neighbours": {"Pd": {"count": 10, "shortest_Å": 2.55, "mean_Å": 2.75}, "Si": {"count": 1, "shortest_Å": 2.77, "mean_Å": 2.77}}, "charge_e": 0.55, "volume_Å³": 11.6, "moment_μB": 0.0}, "at_the_start": {"neighbours": {"Pd": {"count": 9, "shortest_Å": 2.58, "mean_Å": 2.75}, "Si": {"count": 1, "shortest_Å": 2.76, "mean_Å": 2.76}}, "charge_e": 0.55, "volume_Å³": 12.7, "moment_μB": 0.0}, "at_the_top": {"neighbours": {"Pd": {"count": 5, "shortest_Å": 2.48, "mean_Å": 2.65}}, "charge_e": 0.57, "volume_Å³": 14.2, "moment_μB": 0.0, "atoms_near": "Pd 0.59 -1.96 1.39; Pd -0.55 2.15 -1.20; Pd 1.72 0.43 2.02; Pd -1.34 -2.33 -0.50; Pd -1.57 -0.18 -2.33; Pd -1.38 -0.33 2.74; Si -2.75 1.23 -0.71; Si 0.56 0.94 -3.05; Si 1.15 -2.99 -0.73; Si 0.37 2.34 2.28; Pd 1.92 2.79 0.61; Pd 2.99 -1.71 0.00; Pd 0.37 -2.03 -2.81"}, "moving_most_across_the_top": "the guest", "at_the_end": {"neighbours": {"Pd": {"count": 6, "shortest_Å": 2.5, "mean_Å": 2.7}}, "charge_e": 0.55, "volume_Å³": 14.1, "moment_μB": 0.0}, "jump_Å": 1.75, "neighbours_left_behind": 7, "other_atoms_that_moved_over_1_Å": [], "band": [[0.0, 0.0], [0.0, 0.01], [0.0, 0.01], [0.1, 0.0], [0.1, 0.01], [0.5, 0.1], [1.0, 0.22], [1.2, 0.24], [1.4, 0.23], [1.8, 0.22]], "moved_with_spin": false, "rise_in_the_cell's_pressure_from_start_to_top_GPa": 0.09, "estimated_change_at_a_relaxed_volume_eV": {"barrier": 0.0}}, "notes_on_the_results": {"doubts": ["The end lies under 0.05 eV below the top, on the band or in the single points, so the guest may fall straight back."]}}, {"hop": 3, "cell": 2, "between_sites_of": "Pd", "barrier_eV": {"r²SCAN": 0.09, "PBEsol": 0.15, "RPBE": 0.07}, "end_over_start_eV": {"r²SCAN": -0.31, "PBEsol": -0.29, "RPBE": -0.29}, "substitution_energy_eV": {"r²SCAN": -0.16, "PBEsol": -0.12, "RPBE": -0.15}, "binding_to_the_vacancy_eV": {"r²SCAN": 0.02, "PBEsol": 0.02, "RPBE": 0.02}, "activation_over_the_host's_own_atom_eV": {"r²SCAN": -0.26, "PBEsol": -0.25, "RPBE": -0.25}, "barrier_of_the_host's_own_atom_eV": {"r²SCAN": 0.32, "PBEsol": 0.37, "RPBE": 0.31}, "vacancy's_formation_energy_with_no_guest_eV": {"r²SCAN": 1.72, "PBEsol": 1.92, "RPBE": 1.55}, "log10_of_the_hop's_rate_per_s": {"100 °C": {"r²SCAN": 11.7, "PBEsol": 10.9, "RPBE": 11.9, "spread": 1.0}, "400 °C": {"r²SCAN": 12.5, "PBEsol": 12.0, "RPBE": 12.6, "spread": 0.6}}, "in_r²SCAN": {"with_no_vacancy": {"distance_from_the_site_Å": 0.1, "neighbours": {"Pd": {"count": 10, "shortest_Å": 2.52, "mean_Å": 2.75}, "Si": {"count": 2, "shortest_Å": 2.64, "mean_Å": 2.67}}, "charge_e": 0.57, "volume_Å³": 10.9, "moment_μB": 0.0}, "at_the_start": {"neighbours": {"Pd": {"count": 8, "shortest_Å": 2.5, "mean_Å": 2.72}, "Si": {"count": 2, "shortest_Å": 2.62, "mean_Å": 2.68}}, "charge_e": 0.56, "volume_Å³": 11.9, "moment_μB": 0.0, "atoms_near": "Pd 0.40 0.63 -2.39; Pd -0.14 -1.13 2.34; Si 1.70 -1.76 0.94; Pd 2.03 -1.23 -1.23; Pd -2.03 -0.43 -1.70; Si -1.33 1.12 2.11; Pd 0.62 2.43 1.11; Pd -2.49 -0.69 0.96; Pd -1.75 2.14 -0.17; Pd 2.54 1.40 -0.70; Si 0.43 2.67 -1.26; Pd 2.31 0.34 2.02; Si -1.62 -2.87 1.21"}, "at_the_top": {"neighbours": {"Pd": {"count": 5, "shortest_Å": 2.49, "mean_Å": 2.55}, "Si": {"count": 1, "shortest_Å": 2.56, "mean_Å": 2.56}}, "charge_e": 0.54, "volume_Å³": 13.0, "moment_μB": 0.0, "atoms_near": "Pd -1.96 0.24 -1.52; Pd 0.58 1.32 -2.06; Pd 2.29 -0.53 -0.98; Si 2.01 -0.98 1.25; Pd -2.29 -0.03 1.20; Pd 0.08 -0.44 2.56; Si -1.40 -2.22 1.50; Si -1.07 1.76 2.34; Pd -1.52 2.77 0.10; Pd -0.02 -1.15 -3.01; Pd 2.76 2.09 -0.40; Pd 0.83 3.11 1.41; Si 0.64 3.34 -0.95"}, "moving_most_across_the_top": "the guest", "at_the_end": {"neighbours": {"Pd": {"count": 9, "shortest_Å": 2.56, "mean_Å": 2.8}, "Si": {"count": 1, "shortest_Å": 2.69, "mean_Å": 2.69}}, "charge_e": 0.52, "volume_Å³": 12.8, "moment_μB": 0.0}, "jump_Å": 2.82, "neighbours_left_behind": 8, "other_atoms_that_moved_over_1_Å": [], "band": [[0.0, 0.0], [0.3, 0.04], [0.8, 0.09], [1.2, 0.03], [1.7, -0.07], [2.2, -0.24], [2.6, -0.38], [2.8, -0.42]], "moved_with_spin": false, "rise_in_the_cell's_pressure_from_start_to_top_GPa": 0.19, "estimated_change_at_a_relaxed_volume_eV": {"barrier": 0.0}}}, {"hop": 4, "cell": 3, "between_sites_of": "Pd", "no_barrier": "The guest hardly rests at its start, as its path rises by under 0.05 eV, on the band or in the single points.", "no_binding": "The pair falls from its start with hardly any barrier, so that is no resting place.", "substitution_energy_eV": {"r²SCAN": 0.37, "PBEsol": 0.34, "RPBE": 0.36}, "barrier_of_the_host's_own_atom_eV": {"r²SCAN": 0.45, "PBEsol": 0.36, "RPBE": 0.44}, "vacancy's_formation_energy_with_no_guest_eV": {"r²SCAN": 1.2, "PBEsol": 1.44, "RPBE": 1.07}, "in_r²SCAN": {"with_no_vacancy": {"distance_from_the_site_Å": 0.2, "neighbours": {"Pd": {"count": 9, "shortest_Å": 2.58, "mean_Å": 2.74}, "Si": {"count": 3, "shortest_Å": 2.54, "mean_Å": 2.59}}, "charge_e": 0.47, "volume_Å³": 11.1, "moment_μB": 0.0}, "at_the_start": {"neighbours": {"Pd": {"count": 7, "shortest_Å": 2.56, "mean_Å": 2.74}, "Si": {"count": 3, "shortest_Å": 2.59, "mean_Å": 2.63}}, "charge_e": 0.49, "volume_Å³": 12.3, "moment_μB": 0.0, "atoms_near": "Pd -0.24 -0.88 2.39; Si -0.66 1.24 -2.17; Pd 2.25 0.74 -1.07; Si -2.28 -0.11 1.33; Si 1.85 -1.29 1.42; Pd -2.19 -0.95 -1.28; Pd 1.87 1.24 1.58; Pd 0.38 -0.85 -2.59; Pd 0.14 2.71 -0.49; Pd -0.89 2.10 1.99; Pd -2.51 1.76 -0.45; Pd 2.28 -2.14 -0.85"}}}], "run_times": ["r²SCAN relaxations and elastic bands in our DFT code, for a hop into a vacancy, 4 runs (99 atoms): 26 to 36 s each on one H200.", "searches for lower electronic states, and single points in r²SCAN, PBEsol and RPBE, in our DFT code, 4 runs (99 atoms): 2,471 to 2,570 s each on 16 vCPUs (AMD EPYC, Intel Xeon).", "a search for paths on the learned potential PET-MAD-S 1.6, 4 runs (99 atoms): 212 to 470 s each on 4 vCPUs (Intel Xeon).", "r²SCAN relaxations and elastic bands in our DFT code, for a hop into a vacancy, 4 runs (99 atoms): 25 to 43 s each on one H100.", "searches for lower electronic states, and single points in r²SCAN, PBEsol and RPBE, in our DFT code, 9 runs (99 to 100 atoms): 31 to 83 s each on one H100.", "r²SCAN relaxations in our DFT code, of a guest on the host's site, 4 runs (100 atoms): 97 to 183 s each on 8 vCPUs (AMD EPYC 9755).", "r²SCAN relaxation of an element's crystal in our DFT code, 2 runs (1 to 2 atoms): 9 s each on 8 vCPUs (AMD EPYC).", "PBEsol relaxation of an element's crystal in our DFT code, 2 runs (1 to 2 atoms): 6 to 9 s each on 8 vCPUs (AMD EPYC).", "RPBE relaxation of an element's crystal in our DFT code, 2 runs (1 to 2 atoms): 7 to 8 s each on 8 vCPUs (AMD EPYC).", "searches for lower electronic states, and single points in r²SCAN, PBEsol and RPBE, in our DFT code, 2 runs (100 atoms): 31 to 34 s each on one H200."]}